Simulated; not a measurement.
{"formula": "Mg2Si2As3P", "space_group": "C2", "property": "piezoelectric response", "method": {"name": "r²SCAN, from the Berry phases and stresses of strained cells, the Born charges and the vibrations at Γ, at 0 K", "program": "dft", "known_error": "In our tests of r²SCAN on three crystals like wurtzite, d₃₃ was 2 to 20% from the measured one, and a soft crystal's coefficients, or those whose electrons' and atoms' parts largely cancel, can be much further off."}, "notes": ["The coefficients are the independent ones of one domain, in Voigt's notation, with x along a and y in the plane of a and b. e is for a held strain, and d for a free crystal.", "The remaining notes are on the crystal's structure and ground state.", "The gap in r²SCAN is typically 20 to 30% too narrow, by our tests."], "caution": "Some of these results are doubtful; see the notes after them.", "structure": {"cell": {"a": 12.021, "b": 5.885, "c": 5.848, "beta": 118.53}, "sites": [["Mg", "4c", 0.1212, 0, 0.8647], ["Si", "4c", 0.123, 0.4879, 0.3785], ["As", "2a", 0, 0.7033, 0], ["As", "4c", 0.2501, 0.741, 0.715], ["P", "2b", 0, 0.2852, 0.5]], "relaxed_in": "r²SCAN", "starting_structure": "a calculated one from the Open Quantum Materials Database"}, "values": {"largest_longitudinal_e_C_per_m2": 0.17, "largest_longitudinal_d_pC_per_N": 2.0, "largest_shear_d_pC_per_N": 5.6, "size_of_hydrostatic_d_pC_per_N": 0.1, "largest_longitudinal_g_mV_m_per_N": 21.5, "largest_thickness_coupling_k2_percent": 0.2, "largest_shear_thickness_coupling_k2_percent": 0.8, "largest_clamped_film_e31f_C_per_m2": 0.21, "largest_harvesting_figure_GPa": 0.5, "e_C_per_m2": {"e14": 0.14, "e16": -0.15, "e21": -0.08, "e22": 0.0, "e23": 0.11, "e25": 0.05, "e34": 0.12, "e36": 0.03}, "d_pC_per_N": {"d14": 3.8, "d16": -3.7, "d21": -1.0, "d22": -0.1, "d23": 1.2, "d25": 0.6, "d34": 2.9, "d36": 0.4}, "elastic_constants_GPa": {"C11": 110, "C12": 54.5, "C13": 35.3, "C22": 112, "C23": 50.2, "C33": 124, "C44": 40.8, "C55": 28.0, "C66": 46.9, "C15": -20.9, "C25": 4.3, "C35": 7.0, "C46": 4.6}}, "ground_state": {"method": "r²SCAN", "program": "dft", "energy_above_hull_meV_per_atom": 2, "magnetic_order": "none"}, "notes_on_the_results": {"notes": ["The longitudinal e is largest in size along (x, y, z) = (−0.79, 0.58, 0.21), at −0.17 C/m². Of that, +0.58 comes from the electrons with the atoms held, and −0.75 from the atoms' shifts.", "A plate's most nearly longitudinal thickness vibration has a coupling k² of up to 0.2%, with the plate's normal along (x, y, z) = (−0.80, 0.57, 0.19). Along it, the static permittivity with the cell held is 10.7, and the stiffness against stretching is 131 GPa. A shear thickness vibration's k² is up to 0.8%, with the normal along (x, y, z) = (−0.95, 0.00, 0.31).", "In a film that its substrate holds in the plane, the transverse coefficient e₃₁,f, which is the charge on its faces for a stretch in the plane, is up to 0.21 C/m² in size, with the film's normal along (x, y, z) = (0.87, 0.05, 0.48). The harvesting figure e₃₁,f²/ε is up to 0.5 GPa, with the normal along (x, y, z) = (0.87, 0.05, 0.48), where the film's relative permittivity is 10.9.", "In size, the largest longitudinal d is 2.0 pC/N, along (x, y, z) = (−0.79, 0.58, 0.20). The largest voltage coefficient g of a plate with electrodes on its faces, which is d over the free crystal's permittivity, both along its normal, is 21.5 mV m/N, along (x, y, z) = (−0.78, 0.59, 0.21). The largest shear coefficient of any cut is 5.6 pC/N in size, with the field along (x, y, z) = (0.88, 0.00, 0.48), and the shear in the plane normal to the field. The hydrostatic coefficient, which is the polarisation that an equal pressure on all sides gives, is 0.1 pC/N in size. For a field along the polar axis, in whichever sense gives the larger result, the least of the three principal strain coefficients is −1.0 pC/N.", "The electrons' and the atoms' parts largely cancel, so e and the figures that follow from it are rough."]}, "run_times": {"this_property": ["r²SCAN DFPT Γ-point phonons, permittivity and Born charges with their ground state (8 atoms, 75 k-points, 144-point k-mesh for the field's response in a reduced basis): 6.1 min on 16 vCPUs (Intel Xeon).", "r²SCAN single point with Berry-phase polarisation, 9 runs (8 atoms, 6×6×6 k-mesh): 43 to 97 s each on 4 vCPUs (Intel Xeon), summing to 11 min.", "Together these used 2.4 vCPU-hours."]}}